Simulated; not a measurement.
{"series": "As on Ga's site in ordered InGaZnO4, at each charge, as a scatterer of heat", "what_changes": "the charge", "about": "These values are gathered from the members' own records, and the series may have further members that aren't given here. A pair of members is compared in the methods that have both. The methods disagree on it if two put it in opposite orders, each by more than any stated margin, and it's otherwise too close to tell if one is within that margin. Signs are counted likewise. A percentage is null where the mean size is within the margin. Agreement between methods doesn't show that they're right.", "quantities": [{"quantity": "the thermal resistivity that 1e20 defects per cm³ add at 300 K, in m K/kW", "methods_and_checks": ["Each value is from VASP's force constants in that method, our T-matrix for one defect, and phono3py's Boltzmann equation, with our own sum over the three lowest branches. HSE06 and PBEsol take part of their force constants from r²SCAN, so the three aren't independent. Scattering by free carriers is left out, and for dopants that give them the measured added resistivity is typically four times r²SCAN's. For other impurities r²SCAN's is typically off by a factor of 1.6, either way. Both missed our pass mark of 1.5. Defects nearly always lower the conductivity, so the tally of signs says little here."], "members": [{"member": "a charge of +2", "r²SCAN": 4.27, "HSE06": 4.46, "PBEsol": 4.46}, {"member": "a charge of 0", "note": "It's rough in r²SCAN, for a reason that its own record gives.", "r²SCAN": 18.4, "HSE06": 17.0, "PBEsol": 14.5}], "agreement": {"all methods": {"on_each_member's_sign": {"agree": 2, "disagree": 0}, "on_each_pair's_order": {"agree": 1, "disagree": 0}}, "HSE06 against r²SCAN": {"on_each_member's_sign": {"agree": 2, "disagree": 0}, "on_each_pair's_order": {"agree": 1, "disagree": 0}, "mean_difference": -0.605, "mean_absolute_difference_as_percent_of_the_mean_size": 7.0, "mean_absolute_difference_in_changes_between_members_as_percent_of_their_mean_size": 11.3}, "PBEsol against r²SCAN": {"on_each_member's_sign": {"agree": 2, "disagree": 0}, "on_each_pair's_order": {"agree": 1, "disagree": 0}, "mean_difference": -1.85, "mean_absolute_difference_as_percent_of_the_mean_size": 18.0, "mean_absolute_difference_in_changes_between_members_as_percent_of_their_mean_size": 28.9}}}, {"quantity": "the fall in the conductivity, as a mean over directions, at 300 K with 1e20 defects per cm³, in per cent", "methods_and_checks": ["Each value is from VASP's force constants in that method, our T-matrix for one defect, and phono3py's Boltzmann equation, with our own sum over the three lowest branches. HSE06 and PBEsol take part of their force constants from r²SCAN, so the three aren't independent. Scattering by free carriers is left out, and for dopants that give them the measured added resistivity is typically four times r²SCAN's. For other impurities r²SCAN's is typically off by a factor of 1.6, either way. Both missed our pass mark of 1.5. Defects nearly always lower the conductivity, so the tally of signs says little here."], "members": [{"member": "a charge of +2", "r²SCAN": 9.5, "HSE06": 10.2, "PBEsol": 9.4}, {"member": "a charge of 0", "note": "It's rough in r²SCAN, for a reason that its own record gives.", "r²SCAN": 31.2, "HSE06": 30.2, "PBEsol": 25.3}], "agreement": {"margin": 1.0, "all methods": {"on_each_member's_sign": {"agree": 2, "disagree": 0}, "on_each_pair's_order": {"agree": 1, "disagree": 0}}, "HSE06 against r²SCAN": {"on_each_member's_sign": {"agree": 2, "disagree": 0}, "on_each_pair's_order": {"agree": 1, "disagree": 0}, "mean_difference": -0.15, "mean_absolute_difference_as_percent_of_the_mean_size": 4.2, "mean_absolute_difference_in_changes_between_members_as_percent_of_their_mean_size": 7.8}, "PBEsol against r²SCAN": {"on_each_member's_sign": {"agree": 2, "disagree": 0}, "on_each_pair's_order": {"agree": 1, "disagree": 0}, "mean_difference": -3.0, "mean_absolute_difference_as_percent_of_the_mean_size": 14.7, "mean_absolute_difference_in_changes_between_members_as_percent_of_their_mean_size": 26.7}}}, {"quantity": "the guest's mean stiffness against being moved alone, as a change in per cent from that of the atom that it replaces", "methods_and_checks": ["Each value is from VASP's force constants in that method, our T-matrix for one defect, and phono3py's Boltzmann equation, with our own sum over the three lowest branches. HSE06 and PBEsol take part of their force constants from r²SCAN, so the three aren't independent. Scattering by free carriers is left out, and for dopants that give them the measured added resistivity is typically four times r²SCAN's. For other impurities r²SCAN's is typically off by a factor of 1.6, either way. Both missed our pass mark of 1.5."], "members": [{"member": "a charge of +2", "r²SCAN": 93.0, "HSE06": 110.0, "PBEsol": 93.0}, {"member": "a charge of 0", "note": "It's rough in r²SCAN, for a reason that its own record gives.", "r²SCAN": -27.0, "HSE06": -16.0, "PBEsol": -23.0}], "agreement": {"margin": 2.0, "all methods": {"on_each_member's_sign": {"agree": 2, "disagree": 0}, "on_each_pair's_order": {"agree": 1, "disagree": 0}}, "HSE06 against r²SCAN": {"on_each_member's_sign": {"agree": 2, "disagree": 0}, "on_each_pair's_order": {"agree": 1, "disagree": 0}, "mean_difference": 14.0, "mean_absolute_difference_as_percent_of_the_mean_size": 23.3, "mean_absolute_difference_in_changes_between_members_as_percent_of_their_mean_size": 5.0}, "PBEsol against r²SCAN": {"on_each_member's_sign": {"agree": 2, "disagree": 0}, "on_each_pair's_order": {"agree": 1, "disagree": 0}, "mean_difference": 2.0, "mean_absolute_difference_as_percent_of_the_mean_size": 3.3, "mean_absolute_difference_in_changes_between_members_as_percent_of_their_mean_size": 3.3}}}]}